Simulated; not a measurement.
{"formula": "Cs3NaGe4", "space_group": "Cmcm", "property": "relaxed structure and formation energy", "method": {"name": "r²SCAN", "program": "dft", "known_error": "On alloys and other crystals with few anions or none in our tests, it missed measured formation enthalpies by 0.05 eV per atom and volumes by 1.5% on average. Its competing phases and elements may have used any of our builds. Put on one zero, their energies agreed within 0.13 meV per atom in nine of ten, but about one magnetic run in fifty ended in another state."}, "notes": ["A learned potential took the relaxation's first steps, and DFT finished it. No distortion of lower symmetry was looked for, except any that an order of spins or orbitals brings, so the crystal may be unstable against one.", "The hull is built from a list of measured and predicted phases of these elements, in the same method. Most of those were relaxed by a learned potential and then loosely by DFT, which in a few left the potential's cell as it was.", "A label such as Cs1 counts that element's sites, in the structure's order.", "The formation energy is relative to bcc Cs, bcc Na and diamond Ge.", "Our list of phases has no other structure of this formula, so none was compared.", "The gap in r²SCAN is typically 20 to 30% too narrow, by our tests."], "values": {"formation_energy_eV_per_atom": -0.304, "energy_above_hull_meV_per_atom": 0, "cohesive_energy_eV_per_atom": 2.63, "band_gap_eV": 1.35, "gap_is_direct": false, "least_direct_gap_eV": 1.52, "density_g_per_cm3": 4.09, "volume_Å3_per_atom": 36.13, "magnetic_order": "none", "dimensions_of_bonding": 3, "is_polar": false, "nearest_neighbours_Å": {"Ge–Ge": 2.53, "Na–Ge": 2.99, "Cs–Ge": 3.65, "Cs–Cs": 3.82}, "neighbours": {"Cs1": "6 Cs (2 at 3.95 and 4 at 4.50 Å), 8 Ge (2 at 3.99, 4 at 4.01 and 2 at 4.06 Å) and 2 Na at 4.63 Å", "Cs2": "7 Ge at 3.65 to 4.03 Å, 5 Cs at 3.82 to 4.50 Å and 2 Na at 3.96 Å", "Na": "6 Ge (2 at 2.99 and 4 at 3.02 Å) and 6 Cs (4 at 3.96 and 2 at 4.63 Å)", "Ge1": "3 Ge (1 at 2.53 and 2 at 2.58 Å), 1 Na at 2.99 Å and 6 Cs at 3.65 to 4.06 Å [1 more Cs at 4.85 Å]", "Ge2": "3 Ge (2 at 2.58 and 1 at 2.65 Å), 2 Na at 3.02 Å and 5 Cs (2 at 3.91, 1 at 3.99 and 2 at 4.00 Å)"}, "lowest_mixture_of_other_formulas": [{"formula": "CsGe", "space_group": "P-43n", "share_of_atoms": 0.5, "formation_energy_eV_per_atom": -0.318, "structure_is_from": "the Materials Project"}, {"formula": "CsNaGe2", "space_group": "P2_1/c", "share_of_atoms": 0.5, "formation_energy_eV_per_atom": -0.278, "structure_is_from": "the Materials Project"}], "energy_above_that_mixture_meV_per_atom": -6}, "structure": {"cell": {"a": 6.945, "b": 16.173, "c": 10.295}, "sites": [["Cs", "4c", 0, 0.2381, 0.25], ["Cs", "8f", 0, 0.3871, 0.554], ["Na", "4a", 0, 0, 0], ["Ge", "8f", 0, 0.166, 0.6274], ["Ge", "8g", 0.191, 0.9461, 0.25]], "relaxed_in": "r²SCAN", "before_relaxation": {"source": "a guess, made by putting other elements into another crystal's structure, and relaxing or resizing it with learned potentials", "space_group": "Cmcm", "cell": {"a": 6.96, "b": 16.181, "c": 10.363}, "sites": [["Cs", "4c", 0, 0.2384, 0.25], ["Cs", "8f", 0, 0.3858, 0.5532], ["Na", "4a", 0, 0, 0], ["Ge", "8f", 0, 0.1644, 0.6281], ["Ge", "8g", 0.1894, 0.9474, 0.25]]}}, "notes_on_the_results": {"notes": ["The relaxed crystal is itself among the listed phases, one built by analogy with a form of Cs₃NaPb₄.", "No moments survive from a start with parallel spins.", "The band gap is indirect, from a point near k = (0.4, 0, 0.12) to the zone-boundary point k = (0, 1, 0). The least direct gap lies at the zone-boundary point k = (0, 1, 0). Here k is in the reciprocal axes of the conventional cell."]}, "run_times": {"relaxation_and_ground_state": ["The learned potential PET-MAD, first guess at the structure, which DFT may not use (16 atoms): 20 s on 4 vCPUs (AMD EPYC).", "r²SCAN single point (16 atoms, 24 k-points, spin-polarised): 50 s on 4 vCPUs (Intel Xeon).", "r²SCAN relaxation, 2 runs (16 atoms): 13 s (72 k-points, 2 steps) and 35 s (24 k-points, 6 steps) on 16 vCPUs (Intel Xeon).", "r²SCAN single point with band energies (16 atoms, 24 k-points, bands at 38 k-points): 17 s on 16 vCPUs (Intel Xeon).", "r²SCAN single point with band energies, 3 runs (16 atoms, 24 k-points): from 29 s (bands at 7 k-points) to 41 s (bands at 17 k-points) on 4 vCPUs (Intel Xeon), summing to 99 s.", "Together these used 29 vCPU-minutes."]}}